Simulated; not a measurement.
{"material": "amorphous SiO₂/largely crystalline HfO₂ with an oxide layer of B", "family": "dipole layers between amorphous silica and largely crystalline hafnia", "design": {"dopant": "B", "codopant": null, "share": 50}, "added_cations_1e14_per_cm2": {"B": 7.26}, "method": "Learned potentials made this structure. NEP89 quenched the two films, and PET-MAD relaxed them, and then, with every mass set to 25 u, melted the middle of the stack at 5000 K, held it at 3200 K for 4.5 ps, cooled it to 1400 K in 9 ps and then to 100 K, and relaxed it. r²SCAN at 500 eV (PAW, Γ point, dipole correction) then relaxed it for up to 12 steps, towards 0.12 eV/Å. Atoms tagged 0 stayed where the potentials put them, and those tagged 2 moved as one body. A threshold shift is the vacuum step of a blank, which is the same stack with a layer of HfO₂, less this stack's.", "check_against_measurements": "This method missed its check: for six elements, differences between mean shifts were 0.32 V off, where 0.25 was allowed and predicting no change gives 0.44. That supports a large change's direction, and not its size. The other quantities are unchecked. No measured shift was compared for B.", "limits": "There is no silicon channel, gate metal or fixed charge, and the layer was put at the interface by hand. The potentials have no explicit long-range electrostatics. PET-MAD's energies favour large dipoles more than r²SCAN's do, so it probably exaggerates differences between layers. The slab's free faces can set its gap.", "note": "This is one small glass. Its step scatters by about 0.8 V from glass to glass, so only the mean of many is a prediction. A state's shares are as the DFT code divides it among the atoms, and another division would give other shares.", "caution": "Some of these results are doubtful; see the notes after them.", "zero_of_the_shifts": "The blank only adds HfO₂ to HfO₂, which should shift nothing, yet its vacuum step lies 0.26 ± 0.05 V from that of the stack with no layer, for an unknown cause. So the zero of these shifts is unsure by about that much, and those from the blank were mostly more negative than the measured ones. This layer's mean shift is negative from the blank and positive from the stack with no layer, so the calculation doesn't show which way it moves a threshold.", "threshold_shift_of_all_cells_V": {"mean": -0.07, "standard_error": 0.08, "cells": 127, "mean_from_the_stack_with_no_layer": 0.189}, "r2SCAN": {"vacuum_step_hafnia_less_silica_eV": -0.978, "slab_gap_eV": 4.258, "highest_filled_state_shares": {"Si": 0.03, "O": 0.96, "Hf": 0.0, "B": 0.01}, "lowest_empty_state_shares": {"Si": 0.0, "O": 0.46, "Hf": 0.54, "B": 0.0}, "threshold_shift_V": 0.582, "largest_force_left_eV_per_angstrom": 0.048, "dopants": {"B": {"effective_coordination_number": 2.95, "oxygen_bond_angstrom": 1.366, "share_of_its_oxygens_on_Si": 0.43, "share_of_its_oxygens_on_Hf": 0.52}}, "Si_O_Si_bridges": 42, "oxygens_on_one_Si": 12, "O_O_bonds": 0}, "structure_from_the_learned_potentials": {"cell_angstrom": [10.5, 10.5, 30.0], "elements": "Si O O Si Si Si Si O O Si Si O Si O O O O O O Si O O Si O O O O Si O Si O Si O O O O O O Si O O O Si O Si O Si Si O Si O Si Si O O Si O O O O O O O Si O Si O O O O O O O O O O Hf O O O O O O Hf Hf O Hf Hf Hf Hf O Hf O O Hf Hf Hf O O O O O O Hf Hf O O O O O O O Hf O O Hf O O O O O Hf O Hf O O O O O O O Hf O Hf O Hf Hf O O O Hf O Hf Hf O O O B O O O B O B B B O B B B O O O O", "tags": "11100111110010101000110110011010100010101011100001110010100110110111010111121121121111111211121121112122112111212211122121112212122112112111221111111111111111111111", "positions_angstrom": [[1.009, 10.044, 13.89], [4.712, 4.208, 11.014], [3.379, 7.836, 11.294], [3.596, 3.694, 6.847], [5.059, 10.08, 8.667], [6.115, 4.396, 11.846], [1.922, 7.464, 14.844], [10.35, 8.949, 13.491], [9.65, 1.686, 11.918], [1.984, 7.151, 11.746], [6.963, 6.134, 8.434], [6.933, 4.547, 8.725], [9.773, 8.547, 12.033], [4.485, 0.013, 5.457], [6.081, 3.878, 13.346], [4.47, 0.942, 7.971], [1.824, 0.245, 12.58], [0.477, 1.61, 8.114], [4.698, 9.013, 7.519], [1.615, 8.083, 7.306], [4.676, 2.875, 15.22], [10.247, 5.86, 9.552], [4.222, 6.594, 6.8], [1.481, 2.797, 12.423], [7.344, 3.629, 11.082], [10.227, 4.294, 7.456], [6.672, 10.283, 8.834], [4.548, 8.937, 11.503], [3.813, 1.969, 13.205], [5.058, 1.201, 6.454], [10.167, 4.247, 11.505], [3.952, 9.093, 6.056], [10.211, 0.317, 9.96], [4.401, 7.62, 5.519], [2.312, 8.982, 6.097], [0.42, 6.954, 7.234], [2.064, 6.901, 13.333], [8.428, 6.353, 7.732], [4.264, 3.069, 9.9], [5.656, 6.439, 7.542], [0.64, 8.001, 11.302], [4.059, 3.789, 8.395], [2.594, 1.673, 12.158], [3.231, 2.003, 10.657], [7.05, 3.168, 9.552], [4.502, 2.638, 6.003], [7.608, 0.792, 7.935], [0.862, 3.185, 7.931], [8.03, 2.126, 8.806], [7.081, 7.244, 11.324], [1.984, 9.093, 14.788], [0.689, 4.85, 10.397], [9.959, 5.845, 7.973], [2.048, 3.235, 6.831], [8.581, 7.456, 11.906], [10.395, 0.1, 8.368], [7.009, 7.071, 9.728], [1.39, 3.783, 9.358], [3.802, 5.15, 6.199], [4.445, 9.813, 10.131], [4.32, 9.669, 12.927], [8.996, 0.065, 7.506], [10.084, 3.444, 14.11], [6.167, 3.354, 14.834], [0.916, 9.347, 8.107], [10.38, 3.016, 12.54], [5.682, 2.312, 9.671], [6.081, 8.449, 11.665], [6.688, 1.162, 6.619], [1.892, 5.701, 11.043], [2.917, 7.122, 7.715], [6.445, 5.951, 12.018], [3.518, 7.628, 20.905], [9.93, 9.492, 17.611], [8.918, 10.029, 20.053], [6.758, 0.276, 24.543], [8.311, 4.053, 18.825], [8.995, 9.916, 11.638], [8.688, 6.052, 22.903], [9.041, 3.746, 17.028], [3.218, 10.364, 20.33], [9.952, 4.012, 22.162], [6.695, 0.269, 16.28], [6.919, 10.014, 19.761], [2.495, 1.136, 18.776], [0.744, 1.631, 17.524], [9.734, 0.725, 18.517], [5.11, 6.823, 20.005], [0.134, 2.426, 21.172], [5.285, 5.852, 23.413], [1.906, 6.653, 18.424], [5.6, 2.457, 21.642], [5.495, 6.603, 16.361], [3.598, 9.443, 23.371], [2.543, 8.456, 19.083], [10.275, 5.937, 21.53], [7.624, 7.63, 22.197], [4.067, 2.417, 20.268], [5.583, 10.498, 18.269], [4.574, 7.954, 18.415], [6.67, 4.853, 24.387], [7.22, 2.132, 14.948], [0.39, 7.553, 22.667], [5.518, 9.894, 23.353], [9.805, 5.383, 15.909], [9.044, 7.581, 20.763], [7.432, 2.718, 22.453], [6.284, 8.391, 20.766], [6.189, 6.076, 21.611], [3.151, 2.873, 17.959], [2.01, 2.515, 22.288], [1.439, 3.729, 19.886], [2.762, 0.587, 22.116], [6.083, 7.923, 23.523], [7.716, 0.962, 18.339], [9.369, 7.949, 18.635], [6.419, 5.228, 18.141], [6.403, 0.308, 21.736], [4.644, 4.139, 22.39], [3.972, 5.087, 19.77], [3.531, 6.584, 23.915], [2.884, 4.108, 21.308], [3.237, 6.949, 15.682], [5.824, 8.835, 16.891], [8.566, 9.309, 22.814], [9.91, 0.844, 22.258], [2.55, 9.955, 17.822], [8.922, 2.439, 24.492], [0.686, 8.462, 19.898], [1.858, 5.678, 21.88], [4.478, 1.33, 22.939], [0.613, 2.399, 15.645], [7.375, 8.5, 18.377], [8.2, 0.968, 23.374], [0.614, 6.816, 15.486], [10.22, 9.31, 21.572], [8.324, 4.095, 23.588], [9.288, 2.524, 19.699], [0.85, 0.86, 19.994], [6.524, 3.329, 19.946], [2.481, 7.711, 22.671], [1.476, 9.642, 22.419], [4.974, 3.544, 18.576], [2.071, 4.724, 18.118], [4.802, 9.254, 15.245], [7.378, 8.311, 15.528], [9.457, 5.332, 19.75], [3.631, 2.398, 14.493], [3.883, 5.094, 17.097], [9.1, 6.47, 17.351], [6.579, 4.564, 15.85], [6.708, 0.866, 15.036], [8.458, 6.263, 14.553], [5.072, 9.86, 14.063], [4.106, 6.221, 16.373], [7.932, 7.316, 15.014], [5.954, 2.285, 17.474], [6.496, 1.008, 17.561], [9.621, 0.531, 11.164], [6.206, 5.451, 16.791], [2.433, 2.341, 15.099], [0.275, 0.691, 14.732], [1.0, 4.348, 16.521], [6.122, 0.269, 13.971]]}, "structure_after_r2SCAN": {"cell_angstrom": [10.5, 10.5, 30.0], "elements": "Si O O Si Si Si Si O O Si Si O Si O O O O O O Si O O Si O O O O Si O Si O Si O O O O O O Si O O O Si O Si O Si Si O Si O Si Si O O Si O O O O O O O Si O Si O O O O O O O O O O Hf O O O O O O Hf Hf O Hf Hf Hf Hf O Hf O O Hf Hf Hf O O O O O O Hf Hf O O O O O O O Hf O O Hf O O O O O Hf O Hf O O O O O O O Hf O Hf O Hf Hf O O O Hf O Hf Hf O O O B O O O B O B B B O B B B O O O O", "tags": "11100111110010101000110110011010100010101011100001110010100110110111010111121121121111111211121121112122112111212211122121112212122112112111221111111111111111111111", "positions_angstrom": [[1.074, 9.941, 13.878], [4.722, 4.211, 11.01], [3.444, 7.788, 11.128], [3.596, 3.694, 6.847], [5.059, 10.08, 8.667], [6.123, 4.395, 11.846], [2.088, 7.378, 14.765], [10.455, 8.794, 13.494], [9.698, 1.723, 11.873], [2.062, 7.142, 11.654], [6.963, 6.134, 8.434], [6.933, 4.547, 8.725], [9.848, 8.512, 12.025], [4.485, 0.013, 5.457], [6.042, 3.875, 13.348], [4.47, 0.942, 7.971], [1.84, 0.189, 12.561], [0.477, 1.61, 8.114], [4.698, 9.013, 7.519], [1.615, 8.083, 7.306], [4.806, 2.601, 15.192], [10.241, 5.857, 9.553], [4.222, 6.594, 6.8], [1.546, 2.758, 12.405], [7.352, 3.626, 11.086], [10.227, 4.294, 7.456], [6.672, 10.283, 8.834], [4.573, 8.9, 11.44], [3.882, 1.864, 13.144], [5.058, 1.201, 6.454], [10.232, 4.279, 11.537], [3.952, 9.093, 6.056], [10.188, 0.282, 9.954], [4.401, 7.62, 5.519], [2.312, 8.982, 6.097], [0.42, 6.954, 7.234], [2.236, 6.899, 13.231], [8.428, 6.353, 7.732], [4.271, 3.068, 9.894], [5.656, 6.439, 7.542], [0.704, 7.993, 11.25], [4.059, 3.789, 8.395], [2.632, 1.611, 12.13], [3.241, 1.989, 10.626], [7.053, 3.17, 9.554], [4.502, 2.638, 6.003], [7.608, 0.792, 7.935], [0.862, 3.185, 7.931], [8.03, 2.126, 8.806], [7.111, 7.239, 11.312], [2.076, 9.012, 14.777], [0.707, 4.86, 10.381], [9.959, 5.845, 7.973], [2.048, 3.235, 6.831], [8.618, 7.464, 11.87], [10.395, 0.1, 8.368], [7.016, 7.069, 9.722], [1.39, 3.783, 9.358], [3.802, 5.15, 6.199], [4.454, 9.848, 10.131], [4.28, 9.538, 12.892], [8.996, 0.065, 7.506], [10.196, 3.424, 14.096], [6.254, 3.16, 14.747], [0.916, 9.347, 8.107], [10.459, 3.012, 12.518], [5.688, 2.315, 9.67], [6.114, 8.452, 11.628], [6.688, 1.162, 6.619], [1.941, 5.689, 10.977], [2.917, 7.122, 7.715], [6.481, 5.949, 12.022], [3.787, 7.232, 20.703], [10.22, 9.054, 17.399], [9.174, 9.622, 19.851], [7.013, -0.134, 24.328], [8.604, 3.603, 18.568], [9.112, 9.93, 11.745], [8.943, 5.642, 22.688], [9.437, 3.272, 16.787], [3.513, 9.978, 20.13], [10.207, 3.602, 21.947], [6.972, 0.028, 16.025], [7.186, 9.648, 19.537], [2.787, 0.824, 18.591], [1.032, 1.303, 17.421], [10.053, 0.268, 18.332], [5.399, 6.438, 19.749], [0.4, 2.018, 20.967], [5.541, 5.442, 23.198], [2.172, 6.327, 18.276], [5.857, 2.059, 21.437], [5.688, 6.372, 16.171], [3.854, 9.033, 23.156], [2.821, 8.14, 18.922], [10.527, 5.521, 21.321], [7.88, 7.22, 21.982], [4.344, 2.028, 20.042], [5.883, 10.246, 18.054], [4.835, 7.676, 18.244], [6.925, 4.443, 24.172], [7.325, 1.951, 14.678], [0.645, 7.143, 22.452], [5.773, 9.484, 23.138], [10.064, 5.131, 15.65], [9.301, 7.146, 20.537], [7.687, 2.308, 22.238], [6.589, 7.99, 20.514], [6.414, 5.686, 21.387], [3.473, 2.548, 17.745], [2.265, 2.105, 22.073], [1.718, 3.305, 19.682], [3.017, 0.177, 21.9], [6.339, 7.512, 23.308], [8.068, 0.558, 18.084], [9.587, 7.539, 18.422], [6.552, 5.051, 18.061], [6.659, -0.102, 21.521], [4.899, 3.729, 22.175], [4.2, 4.702, 19.555], [3.787, 6.173, 23.7], [3.139, 3.705, 21.105], [3.41, 6.824, 15.574], [6.052, 8.578, 16.68], [8.822, 8.899, 22.599], [10.166, 0.434, 22.043], [2.814, 9.64, 17.651], [9.178, 2.029, 24.277], [0.931, 8.108, 19.684], [2.114, 5.268, 21.665], [4.734, 0.919, 22.724], [0.668, 2.23, 15.664], [7.63, 8.168, 18.128], [8.455, 0.558, 23.158], [0.788, 6.645, 15.357], [10.483, 8.9, 21.369], [8.58, 3.685, 23.373], [9.573, 2.123, 19.471], [1.149, 0.452, 19.828], [6.807, 2.954, 19.76], [2.737, 7.301, 22.456], [1.732, 9.232, 22.204], [5.264, 3.195, 18.396], [2.366, 4.42, 17.953], [4.947, 9.086, 15.139], [7.543, 8.047, 15.251], [9.717, 4.885, 19.522], [3.71, 2.211, 14.463], [4.085, 4.862, 16.85], [9.225, 6.042, 17.162], [6.771, 4.284, 15.83], [6.862, 0.665, 14.804], [8.668, 5.997, 14.334], [5.141, 9.703, 13.951], [4.285, 6.025, 16.186], [8.116, 7.049, 14.761], [6.394, 2.034, 17.302], [6.846, 0.716, 17.334], [9.673, 0.535, 11.184], [6.361, 5.236, 16.695], [2.506, 2.137, 15.043], [0.272, 0.568, 14.69], [1.258, 4.177, 16.374], [6.2, 0.081, 13.777]]}, "notes_on_the_results": {"known_limit": "The melt's height was fixed by an assumed volume for each oxide, mostly near its crystal's, so the added thickness largely repeats that input, and says little about which volumes suit a glass. Also, the blank's own HfO₂ opens about two Si–O–Si bridges a cell, and leaves about four more oxygens on one Si, so a gain in bridges against the blank needn't mean that a layer makes any. "}, "run_times": ["melt and quench of 2 cells with the learned potential PET-MAD, 64 runs (164 atoms): 2,351 to 4,803 s each on 4 vCPUs (AMD EPYC, Intel Xeon).", "r²SCAN relaxation, 128 runs (164 atoms): 96 to 655 s each on 16 vCPUs (AMD EPYC, Intel Xeon).", "HSE06 single point, 4 runs (164 atoms): 414 to 902 s each on 16 vCPUs (AMD EPYC, Intel Xeon)."]}